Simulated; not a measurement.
{"formula": "Sc2IrGa", "space_group": "P4/mmm", "property": "Mössbauer parameters", "of": {"nucleus": "193Ir"}, "method": {"name": "r²SCAN", "program": "dft", "known_error": "These runs use's own PAW data, which differ from the ground state's."}, "notes": ["Spin–orbit coupling is left out, which can move the gradients at and beside Ir. In our tests it moved some heavy elements' by next to nothing, and Bi's in Bi₂Se₃ by over half."], "caution": "The crystal's structure or ground state is in some doubt; see the notes after the results.", "structure": {"cell": {"a": 4.654, "c": 3.224}, "sites": [["Sc", "2e", 0, 0.5, 0.5], ["Ir", "1a", 0, 0, 0], ["Ga", "1c", 0.5, 0.5, 0]], "relaxed_in": "r²SCAN", "starting_structure": "a calculated one from the Alexandria database"}, "values": {"sites": {"Ir": {"isomer_shift_mm_per_s": 1.31, "quadrupole_splitting_mm_per_s": 0.71, "Vzz_1e21_V_per_m2": 4.59, "asymmetry": 0, "Vzz_axis": "along c"}}}, "ground_state": {"method": "r²SCAN", "program": "dft", "energy_above_hull_meV_per_atom": 22, "magnetic_order": "none"}, "notes_on_the_results": {"notes": ["The parameters are for atoms at rest. Velocities are for the γ ray of 73 keV. The splitting has the sign of eQVzz, for the ground level's tabulated quadrupole moment Q of +751 mb (Stone, IAEA, INDC(NDS)-0833, 2021).", "By Löwdin's projections in the DFT code, Ir's d orbitals hold 8.06 electrons, and dxy + dx²−y² − (dxz + dyz)/2 − dz² is +0.05, with z along the axis of Vzz. These counts move charge from anions to cations, so they compare only between sites with like neighbours, and to about 0.03 electron. A positive imbalance makes Vzz more positive, but uneven p orbitals, which aren't counted, often outweigh it.", "The isomer shift is against Ir metal, from the density at the nucleus by a straight line that is fitted to the measured shifts of 7 sites. So few sites make the known error itself unsure, and five of them are complex ions, which we calculated in salts of our own choice.", "The remaining notes are on the crystal's structure and ground state.", "Another structure of this formula, one from OQMD in space group P4/mmm too but with its atoms arranged differently, lies 7 meV per atom below the crystal."]}, "run_times": {"this_property": ["r²SCAN single point with electric field gradients (4 atoms, 13,872 k-points): 48 s on 4 vCPUs (Intel Xeon).", "r²SCAN single point with electric field gradients on a coarser k-mesh as a check (4 atoms, 5,508 k-points): 30 s on 4 vCPUs (Intel Xeon).", "r²SCAN single point (4 atoms, 2,800 k-points): 21 s on 4 vCPUs (AMD EPYC).", "Together these used 6.6 vCPU-minutes."]}}